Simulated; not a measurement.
{"formula": "Y3Au2Ga9", "space_group": "Immm", "property": "optical response and colour of a metal", "method": {"name": "r²SCAN", "program": "dft", "known_error": "In our tests on 21 metals, its reflectance near 633 nm missed the measured one by 4 percentage points in the median, but by 19 to 28 in copper, TiN and AuAl₂, and in an earlier test by 38 in VN."}, "notes": ["The spectrum is that of independent particles, without local fields or spin–orbit coupling. The free electrons' damping isn't calculated, but taken as 0.1 eV. The transitions between bands are smeared by 0.1 eV, and their lifetimes, which would smooth peaks and dips, are left out.", "A reflectance is a flat surface's at normal incidence, and the colour is that of its mirror reflection in daylight. They and ε are means over polarisations. The film is free-standing and has that mean ε, and the sunlight is AM1.5G. The sphere is far smaller than the wavelength, and a value for a range is a mean over photon energy.", "The lowest plasmon is taken as the first energy at which ε₁ rises through zero with an ε₂ under 2, or under 5 if that zero is sharp. The strongest peak of energy loss can lie far higher. Over 8 eV ε₁ often grazes zero, so the plasmon can be many eV wide, and another zero could have counted. Its energy hasn't been tested against measurement."], "values": {"unscreened_plasma_energy_of_free_electrons_eV": 4.26, "least_unscreened_plasma_energy_over_polarisations_eV": 3.37, "polarisation_of_plasmon_and_onset": "along b", "lowest_plasmon_eV": 14.1, "interband_onset_eV": null, "reflectance_percent": {"450 nm": 59, "550 nm": 61, "633 nm": 60, "650 nm": 59}, "permittivity_at_633_nm": {"ε1": 3.0, "ε2": 31}, "interband_ε2": {"0.5 eV": 64, "0.75 eV": 45, "1 eV": 34, "1.25 eV": 33, "1.5 eV": 29, "2 eV": 31, "3 eV": 19, "5 eV": 7.4}, "colour_CIELAB": {"L*": 82, "a*": -1, "b*": 1, "C*": 2}, "sunlight_absorbed_by_an_opaque_piece_percent": 38, "daylight_through_a_10_nm_film_percent": 15, "width_of_hyperbolic_range_eV": 0.0, "absorption_of_a_small_sphere_in_water_um2_per_um3": {"400 to 700 nm": 11, "700 to 1350 nm": 4.2}, "mean_interband_ε2_from_800_to_2500_nm": 39}, "structure": {"cell": {"a": 4.2, "b": 10.192, "c": 12.304}, "sites": [["Y", "2a", 0, 0, 0], ["Y", "4i", 0, 0, 0.3222], ["Au", "4h", 0, 0.2217, 0.5], ["Ga", "2d", 0.5, 0, 0.5], ["Ga", "8l", 0, 0.274, 0.138], ["Ga", "8l", 0, 0.378, 0.3326]], "relaxed_in": "r²SCAN", "starting_structure": "a calculated one from the Alexandria database"}, "ground_state": {"method": "r²SCAN", "program": "dft", "energy_above_hull_meV_per_atom": 19, "magnetic_order": "none"}, "notes_on_the_results": {"notes": ["The free electrons' plasma energy is 4.26 eV (4.6 along a, 4.7 along b and 3.4 along c). The plasmon is given for light polarised along b, where the crystal conducts best. With the transitions between bands, the lowest plasmon lies at 14.10 eV, where that polarisation's ε₁ rises through zero and ε₂, with the free electrons' part, is 0.39.", "For light polarised along b, the ε₂ of the transitions between bands is already over 1 at 0.3 eV, the lowest energy that is looked at, so no onset is given. A clear window, in which it stays under 1 just above the plasmon, is looked for only where the plasmon lies under 5 eV.", "At 633 nm, by axis, ε is 4.5 + 28i along a, −4.6 + 23i along b and 9.3 + 43i along c. Depending on the polarisation, it reflects 57% along a, 60% along b and 63% along c, a contrast of 6 points.", "The absorption of a small sphere of it in water has no strong, clear peak between 0.5 and 5 eV, but rises to 67 μm² per μm³ by 5 eV. The sphere's plasmon needs ε₁ near −3.5 and a small ε₂.", "From 0.51 eV to 2.32 eV, ε₁ is negative for one polarisation and positive for another. But to count as hyperbolic it has to be larger in size than ε₂ in both, and no such range is 0.05 eV wide. Within that stretch it comes nearest at 1.32 eV, where ε is 2.7 + 29i along a, −13 + 36i along b and 12 + 32i along c."]}, "run_times": {"this_property": ["r²SCAN single point with independent-particle optics (14 atoms, 288 k-points, 144-point k-mesh for the optics, 187 bands, k·p interpolation between the k-points): 45 s on 16 vCPUs (AMD EPYC)."]}}